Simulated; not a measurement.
{"formula": "Sc5AgIn6", "space_group": "Immm", "property": "magnetic moments under pressure", "method": {"name": "r²SCAN, from cells of slightly less and more volume with the shape and atoms relaxed, at 0 K", "program": "dft", "known_error": "In our tests of r²SCAN on three strongly magnetic metals, the net moment's fall with pressure was within 12% of the measured one in two of them, but three times too small in YFe₂, and in 29 crystals whose d ln m/d ln V was 1 or more, another meta-GGA found no magnetic order in half, and typically differed by a factor of two in the rest."}, "notes": ["The remaining notes are on the crystal's structure and ground state.", "r²SCAN can give a metal moments that are too large, or that the real one lacks, and can choose the wrong order."], "values": {"log_moment_slope_with_log_volume": 0.33, "hydrostatic_bulk_modulus_GPa": 70.9}, "structure": {"cell": {"a": 4.491, "b": 8.629, "c": 13.617}, "sites": [["Sc", "2a", 0, 0, 0], ["Sc", "4i", 0, 0, 0.3397], ["Sc", "4j", 0.5, 0, 0.1652], ["Ag", "2d", 0.5, 0, 0.5], ["In", "4h", 0, 0.2483, 0.5], ["In", "8l", 0, 0.2511, 0.1683]], "relaxed_in": "r²SCAN", "starting_structure": "a calculated one from the Alexandria database"}, "ground_state": {"method": "r²SCAN", "program": "dft", "energy_above_hull_meV_per_atom": 42, "magnetic_order": "antiferromagnetic"}, "notes_on_the_results": {"notes": ["With 2% less and more volume (steps of 0.02 in ln V), and the shape and atoms relaxed, in the same magnetic order, the pressure changes by +1.48 and −1.36 GPa, which is a bulk modulus of 70.9 GPa. Each 1% of volume changes a by 0.32%, b by 0.35% and c by 0.33%.", "The integral of the spin density's size, which is 0.17 μB per atom, changes by −0.62% when squeezed and by +0.71% when stretched, so d ln m/d ln V is 0.33."]}, "run_times": {"this_property": ["r²SCAN relaxation in a fixed cell, 6 runs (24 atoms, 180 k-points, spin-polarised): from 64 s (2 steps) to 3.0 min (3 steps) on 16 vCPUs, summing to 11 min."]}}